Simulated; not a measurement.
{"formula": "Mg2SiO4", "space_group": "Cmc2_1", "property": "effective masses", "method": {"name": "r²SCAN without spin–orbit coupling or phonons, as the bare bands' conductivity masses, averaged over each edge's carriers at 300 K", "program": "The DFT code and BoltzTraP2 26.3.1", "known_error": "In our tests against HSE06 with spin–orbit coupling, r²SCAN's mean masses were 8% off for the electrons of 12 semiconductors and 13% off for the holes of nine, which were mostly too light."}, "notes": ["A carrier's mass is the harmonic mean over directions.", "The distance to the next band is the least at one k-point, among the states within 0.1 eV of the edge.", "The remaining notes are on the crystal's structure and ground state.", "The gap in r²SCAN is typically 20 to 30% too narrow, by our tests."], "values": {"electron_mass_mₑ": 0.39, "electron_masses_by_direction_mₑ": {"along a": 0.34, "along b": 0.42, "along c": 0.43}, "electron_density_of_states_mass_mₑ": 0.39, "effective_density_of_conduction_states_at_300_K_per_cm3": 6.1e+18, "conduction_bottom_at": "Γ", "distance_to_the_next_conduction_band_eV": 1.63, "hole_mass_mₑ": 2.1, "hole_masses_by_direction_mₑ": {"along a": 0.78, "along c": 8.8, "along b": 29}, "hole_density_of_states_mass_mₑ": 5.9, "effective_density_of_valence_states_at_300_K_per_cm3": 3.6e+20, "valence_top_at": "Γ", "distance_to_the_next_valence_band_eV": 0.0}, "structure": {"cell": {"a": 2.765, "b": 9.376, "c": 9.366}, "sites": [["Mg", "4a", 0, 0.1091, 0], ["Mg", "4a", 0, 0.3613, 0.169], ["Si", "4a", 0, 0.373, 0.8143], ["O", "4a", 0, 0.0061, 0.253], ["O", "4a", 0, 0.2477, 0.361], ["O", "4a", 0, 0.2946, 0.642], ["O", "4a", 0, 0.4548, 0.9776]], "relaxed_in": "r²SCAN", "starting_structure": "a calculated one from the Materials Project"}, "ground_state": {"method": "r²SCAN", "program": "dft", "energy_above_hull_meV_per_atom": 208, "magnetic_order": "none"}, "notes_on_the_results": {"notes": ["The remaining notes are on the crystal's structure and ground state.", "The crystal lies 208 meV per atom above another structure of this formula, a measured one (COD 9014297) in space group Pnma."]}, "run_times": {"this_property": ["r²SCAN single point with band energies, 2 runs (14 atoms, 80 k-points): 11 s (bands at 35 k-points) and 18 s (bands at 96 k-points) on 4 vCPUs (AMD EPYC).", "r²SCAN single point with band energies, 4 runs (14 atoms, 80 k-points): from 10 s (bands at 250 k-points) to 17 s (bands at 320 k-points) on 16 vCPUs (AMD EPYC), summing to 52 s.", "BoltzTraP2, band interpolation and Boltzmann transport (14 atoms, 5 bands, 600 irreducible k-points): 33 s on 4 vCPUs (AMD EPYC).", "Together these used 18 vCPU-minutes."]}}